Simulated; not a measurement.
{"formula": "Sn2GeSi", "space_group": "I-42d", "property": "large polarons", "method": {"name": "r²SCAN, by Fröhlich's model and Feynman's solution of it, from the band masses, the Born charges and the vibrations at Γ", "program": "dft", "known_error": "In our tests on six simple semiconductors and halides, the electrons' coupling lay within 20% of the value that follows from measurements in five (listed by Devreese, arXiv:cond-mat/0004497) and was half of it in CuCl (whose measured phonon we took from memory), and holes, edges of d or f bands and compounds of Pb, Bi or Po weren't tested."}, "notes": ["Spin–orbit coupling is left out. Where an edge is made of the levels of Sn, other than s levels, it can change that carrier's mass severalfold, and the other values change with the mass.", "Masses are in electron masses, at the polar phonons' energy from each band edge, and α is the Fröhlich coupling. The model leaves out short-range forces, which can trap a carrier whatever its α.", "Here k is in the reciprocal vectors of the cell that is given.", "The remaining notes are on the crystal's structure and ground state.", "The ground state's two gaps alone don't show whether spin–orbit coupling has inverted the bands.", "With spin–orbit coupling a gap in r²SCAN is usually too narrow, unless the bands are inverted, so it needn't be nearer the real one than the gap without."], "caution": "Some of these results are doubtful; see the notes after them.", "structure": {"cell": {"a": 6.071, "c": 12.134}, "sites": [["Sn", "8d", 0.2558, 0.25, 0.125], ["Ge", "4a", 0, 0, 0], ["Si", "4b", 0, 0, 0.5]], "relaxed_in": "r²SCAN", "starting_structure": "a calculated one from the Alexandria database"}, "values": {"electron_frohlich_coupling": 0.003, "electron_polaron_binding_meV": 0.1, "electron_polaron_mass_m_e": 0.022, "hole_frohlich_coupling": 0.011, "hole_polaron_binding_meV": 0.37, "hole_polaron_mass_m_e": 0.23, "mean_longitudinal_polar_phonon_meV": 32}, "ground_state": {"method": "r²SCAN", "program": "dft", "energy_above_hull_meV_per_atom": 91, "magnetic_order": "none"}, "notes_on_the_results": {"notes": ["ε∞ is 17.81 and ε₀ is 18.2, and 1/ε∞ − 1/ε₀, as a mean over directions, is 0.00111. The longitudinal polar modes that screen most lie between 12 and 43 meV. One mean stands for them only roughly.", "Electrons, at Γ: the conductivity mass is 0.021, and α uses ⟨√m⟩² = 0.019. Summed over the polar modes, α is 0.00, and with a mean phonon of 32 meV the length √(ħ/2mω) is 78.5 Å. The polaron is bound by 0.10 meV, and its mass is 0.022. Another valley at the zone-boundary point k = (0.5, 0.5, 0), 0.15 eV further from the gap, is left out.", "Holes, at Γ: the conductivity mass is 0.23, and α uses ⟨√m⟩² = 0.24, over 3 bands. Summed over the polar modes, α is 0.01, and with a mean phonon of 32 meV the length √(ħ/2mω) is 22.3 Å. The polaron is bound by 0.37 meV, and its mass is 0.23. By direction and band, the masses run from about 0.018 to 1.4 or more, so one mass stands for them only roughly.", "Each band within 0.12 eV of an edge is calculated out to 0.4 Å⁻¹ from it, and interpolated smoothly between the calculated directions. The conductivity mass is from the carriers' mean squared speed in those bands, by Boltzmann's weights. Their kT is set to two fifths of the phonons' energy, so that a parabolic band's current would be carried at that energy.", "For the coupling and the range of masses, a band is taken as a parabola in each direction, which understates α and the polaron's mass where it flattens further out. Where it doesn't reach the phonons' energy, the parabola is fitted where it comes nearest to that, and is rough. In the coupling, a split-off band counts by its Boltzmann factor at 300 K, or is left out if it's over 0.04 eV away and flat in some direction. A polaron's mass is the conductivity mass times the factor that Feynman's whole solution gives for the ellipsoid that best fits its band.", "With so narrow a calculated gap, ε∞ and a light band's mass can be far off, and the polarons' values with them.", "Spin–orbit coupling may invert the bands, and these values, which leave it out, could then be far off.", "The remaining notes are on the crystal's structure and ground state.", "In r²SCAN, a gap as narrow as this crystal's is often half the real one, or less."]}, "run_times": {"this_property": ["r²SCAN DFPT Γ-point phonons, permittivity and Born charges with their ground state (8 atoms, 200 k-points, further k-points of its own for the field's response): 2.1 min on 16 vCPUs (AMD EPYC).", "r²SCAN single point with band energies, 3 runs (8 atoms, 5×5×5 k-mesh): from 8 s (bands at 4 k-points) to 16 s (bands at 49 k-points) on 4 vCPUs (AMD EPYC), summing to 32 s.", "r²SCAN single point with band energies (8 atoms, 5×5×5 k-mesh, bands at 169 k-points): 84 s on 4 vCPUs (Intel Xeon).", "Together these used 41 vCPU-minutes."]}}